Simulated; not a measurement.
{"formula": "Ag6PdF12", "space_group": "R-3", "property": "magnetic moments under pressure", "method": {"name": "r²SCAN, from cells of slightly less and more volume with the shape and atoms relaxed, at 0 K", "program": "dft", "known_error": "In our tests of r²SCAN on three strongly magnetic metals, the net moment's fall with pressure was within 12% of the measured one in two of them, but three times too small in YFe₂, and in 29 crystals whose d ln m/d ln V was 1 or more, another meta-GGA found no magnetic order in half, and typically differed by a factor of two in the rest."}, "notes": ["The remaining notes are on the crystal's structure and ground state.", "Without a U, r²SCAN can turn an insulating oxide or halide with moments into a metal.", "r²SCAN can give a metal moments that are too large, or that the real one lacks, and can choose the wrong order."], "values": {"log_moment_slope_with_log_volume": -0.39, "hydrostatic_bulk_modulus_GPa": 65.6}, "structure": {"cell": {"a": 10.103, "c": 9.454}, "sites": [["Ag", "18f", 0.044, 0.2507, 0.6516], ["Pd", "3a", 0, 0, 0], ["F", "18f", 0.0194, 0.233, 0.4007], ["F", "18f", 0.0534, 0.1802, 0.8841]], "relaxed_in": "r²SCAN", "starting_structure": "a calculated one from the Alexandria database"}, "ground_state": {"method": "r²SCAN", "program": "dft", "energy_above_hull_meV_per_atom": 3, "magnetic_order": "ferromagnetic"}, "notes_on_the_results": {"notes": ["With 2% less and more volume (steps of 0.02 in ln V), and the shape and atoms relaxed, in the same magnetic order, the pressure changes by +1.39 and −1.23 GPa, which is a bulk modulus of 65.6 GPa. Each 1% of volume changes a by 0.41% and c by 0.18%.", "The integral of the spin density's size, which is 0.12 μB per atom, changes by +0.82% when squeezed and by −0.75% when stretched, so d ln m/d ln V is −0.39. The net moment doesn't change.", "The remaining notes are on the crystal's structure and ground state.", "The ground state's Fermi level lies about 0.3 eV below a gap of about 0.6 eV, with 2 holes between them for every 19 atoms."]}, "run_times": {"this_property": ["r²SCAN relaxation in a fixed cell, 7 runs (19 atoms, 325 k-points, spin-polarised): from 28 s (1 step) to 93 s (5 steps) on 16 vCPUs (AMD EPYC), summing to 6.3 min."]}}